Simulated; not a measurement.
{"formula": "Cr6C2N", "space_group": "P-31m", "property": "magnetocrystalline anisotropy and orbital moments", "method": {"name": "r²SCAN with spin–orbit coupling, in the projected form, by second variation, summed by tetrahedra, without the spins' canting", "program": "dft", "known_error": "On 20 ferromagnetic metals in our tests, given their measured structures and orders, it had the measured easy direction for 16 and the anisotropy constant within a factor of two for 10, but another order can reverse its sign. r²SCAN has no unique form for spins that can tilt. On 60 random magnets with small cells, in the DFT code but with smearing, older PAW data and coarser k-meshes, the spin–orbit part in its multicollinear form, which we trust less, differed from the projected form's by a median of 21%, and had the other sign for 6."}, "notes": ["The anisotropy is for 0 K, and includes the dipolar energy. We haven't tested the orbital moments against measurements.", "The remaining notes are on the crystal's structure and ground state.", "r²SCAN can give a metal moments that are too large, or that the real one lacks, and can choose the wrong order.", "r²SCAN puts the magnetic metals Cr, Fe and Co too low in energy beside many of their compounds, so this crystal's energy above the hull may be too high."], "caution": "The crystal's structure or ground state is in some doubt; see the notes after the results.", "values": {"anisotropy_constant_MJ_per_m3": 0.16, "anisotropy_energy_meV_per_magnetic_atom": 0.016, "easy_axis": "[−0.15 0 1]", "hard_axis": "[1 0 0.18]", "direction_is_clear_of_the_k_point_error": true, "orbital_moments_μB": {"spins along [−0.15 0 1]": {"Cr": -0.006}, "spins along [120]": {"Cr": -0.011}}}, "structure": {"cell": {"a": 4.893, "c": 4.455}, "sites": [["Cr", "6k", 0.3358, 0, 0.2548], ["C", "2c", "1/3", "2/3", 0], ["N", "1b", 0, 0, 0.5]], "relaxed_in": "r²SCAN", "starting_structure": "a calculated one, made by putting other elements into a structure from the Materials Project or the Crystallography Open Database and relaxing it with the learned potential PET-OMat"}, "ground_state": {"method": "r²SCAN", "program": "dft", "energy_above_hull_meV_per_atom": 76, "magnetic_order": "antiferromagnetic"}, "notes_on_the_results": {"notes": ["In the calculated order, spins are opposed in 2/3 of the Cr–Cr pairs at 2.71 Å and in 2/3 at 2.73 Å. The real crystal's pattern can be another.", "Spin–orbit coupling is added to the collinear state by second variation. In r²SCAN the spin moments within atomic spheres are Cr ±1.68 and ±1.59; C ±0.12; N ±0.10 μB.", "The easiest direction is [−0.15 0 1]. Spins along [120] cost 0.0155 meV per magnetic atom more, and along [1 0 0.18], the hardest, 0.0350. The barrier between the first two is K = 0.162 MJ/m³, to within about 0.006 from the k-points and how they are summed. The order has less symmetry than the crystal, and this is for the domain whose spins are reversed by the shortest step along [110] and kept by that along a.", "In meV per magnetic atom, the energy along [120] less that along [−0.15 0 1] is made of +0.0301 from spin–orbit coupling in second variation with smearing, −0.0001 from removing the smearing and −0.0145 from the dipolar fields between the atoms (without a sample's shape). Half the change in each element's spin–orbit energy is Cr +0.0298, C +0.0004, N +0.0005. That splits what two elements cause together equally between them, and would add up to the first part if second order were exact.", "Orbital moments are means over a site's atoms, projected on orthogonalised (Löwdin) atomic orbitals, in second variation, and positive where parallel to the atom's spin.", "The dipolar part is summed over the spin density of the run without spin–orbit coupling. It leaves out each atom's field on itself, taking an atom to be all the points that lie nearest to it. With touching spheres as the atoms, it would be −0.0140 meV per magnetic atom, in place of −0.0145.", "In its projected form, r²SCAN sees the spin density only along the direction that is being tested, so a tilt of the spins away from that direction has no exchange field. Symmetry lets the spins cant when they lie along some of these directions. The projected form leaves out the energy of that canting, which can exceed the whole anisotropy, and reverse its sign.", "The finest k-mesh has 1,728 points. The directions' energies are summed on it by tetrahedra, which have no smearing but converge more slowly with the k-mesh. The density, the spin and orbital moments and the elements' shares have a Gaussian smearing of 0.1 eV. The PAW data and the cutoff, of 561 eV, are the defaults of the DFT code.", "The remaining notes are on the crystal's structure and ground state.", "In its magnetic order, a distortion strains the crystal by up to 1.1% and shifts atoms by up to 0.09 Å, which is averaged out in the structure that is given."]}, "run_times": {"this_property": ["r²SCAN single point (18 atoms, 216 k-points, spin-polarised): 27 s on 8 vCPUs (Intel Xeon).", "NumPy and SciPy, dipolar sum over the spin density: 5 s on 8 vCPUs (Intel Xeon).", "r²SCAN single point with force-theorem magnetic anisotropy, continued from the converged state (18 atoms, 216 k-points, 1,728-point k-mesh for the non-self-consistent bands, spin-polarised): 8.8 min on 8 vCPUs (Intel Xeon).", "Together these used 75 vCPU-minutes."]}}